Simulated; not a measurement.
{"property": "adsorption energy", "adsorbate": "SiH2Cl2", "adsorbate_name": "dichlorosilane", "adsorbate_formula": "H2Cl2Si", "surface": "bare monoclinic ZrO₂(-111)", "series": ["Adsorption of the chlorosilanes on bare monoclinic ZrO₂(-111), changing the number of Cl", "Adsorption of the disubstituted silanes, SiH2X2, on bare monoclinic ZrO₂(-111), changing the group X", "Adsorption of SiH2Cl2 on bare oxides, changing the oxide", "Adsorption of SiH2Cl2 on monoclinic ZrO₂(-111), changing how the surface is ended"], "definition": "The energy of the slab with one adsorbate, less those of the relaxed clean slab and the free adsorbate, so that a negative one means binding. It has no zero-point, thermal or spin–orbit term.", "method": "Plane-wave PAW DFT, with a dipole correction and Gaussian smearing of 0.01 eV, extrapolated to none. r²SCAN+rVV10 relaxed the slabs at a cutoff of 570 eV with the Γ point. rev-vdW-DF2, RPBE-D3, HSE06-D3 and ωB97M-V are self-consistent single points on those structures, at 510 eV (570 for ωB97M-V). D3 is the dftd3 library's, with zero damping for RPBE and Becke–Johnson damping for HSE06. The free adsorbate is in a box, at Γ. The DFT code's cutoffs are the middle of a smooth edge, and its single points have its search for lower electronic states. The slab's runs have no spin, and that with the adsorbate was tested for a magnetic state.", "slab": "The slab was cut from the bulk crystal, with 3 trilayers, of which the lowest is held. Its back is bare and relaxed. Its cell has 72 O and 36 Zr, and one adsorbate on one side, which is 0.75 per nm².", "search": "The learned potential PET-MAD with D3 proposed poses from 80 starts and 48 further moves, and a second search proposed other sites for a product. DFT took a few steps in 16 trials, and went on to relax 3. The search was for the whole molecule, and didn't look for its reactions, whose products may lie much lower. Starts were put in contact, so a barrier may lie between the gas and a structure here.", "known_errors": "Against 25 measured energies of small molecules on bare MgO, TiO₂ and ZnO, r²SCAN+rVV10 passed our check. It missed them by 0.12 eV on average (20% of their mean), always binding too strongly, and changes between like cases by 0.08 eV (23%). The other methods' errors in the energies were 9% in rev-vdW-DF2, 17% in RPBE-D3, 24% in HSE06-D3 and 19% in ωB97M-V. None of those adsorbates had Cl or Si, so this case counts as unchecked. In 76 adsorptions of molecules on silicon and, less often, its oxide and nitride, mostly weak ones, the mean differences from our values corrected to CCSD(T) were 8% (0.05 eV) for r²SCAN+rVV10, 10% for rev-vdW-DF2, 12% for ωB97M-V, 15% for RPBE-D3 and 17% for HSE06-D3. In 70 random cases, two searches that were at least as thorough as this one differed by over 0.05 eV in five (by up to 1.2 eV, or about 50%), and in a sixth only one of them found a minimum with the molecule whole. So a lower structure is missed in a few per cent or more. In 25 cases, 1.3 to 2 times the area moved the energy by 0.02 eV on average (1%), and 0.19 at most. In 27 cases on nine crystalline faces, a slab half as thick again moved it by 0.01 eV on average (1%) and 0.08 at most, but on rutile TiO₂(110) the thickness moved it by up to 0.3 eV (12%).", "adsorption_energy_eV": {"r²SCAN+rVV10": -1.53, "rev-vdW-DF2": -1.21, "RPBE-D3": -1.02, "HSE06-D3": -1.76, "ωB97M-V": -1.6}, "agreement": "The 5 functionals agree on the sign. They span 0.74 eV, or 48% of r²SCAN+rVV10's value.", "lower_product_from_another_start": {"about": "So in r²SCAN+rVV10 the whole adsorbate is at best metastable. The barrier to this wasn't calculated and may be high, and other products may lie lower.", "binding": "It is split into ClH2Si (bonded to the surface's O and Zr) and Cl (bonded to the surface's Zr). Within the adsorbate 1 Si–Cl bond opened.", "energy_from_the_same_zero_eV": {"r²SCAN+rVV10": -2.72, "rev-vdW-DF2": -2.35, "RPBE-D3": -2.04, "HSE06-D3": -2.88, "ωB97M-V": -2.89}}, "log10_of_the_desorption_rate_per_s": {"about": "Only an estimate, which takes the binding energy for the barrier. Its prefactor of 1e16 per second is assumed, and could be off by two or three powers of ten. Each 0.1 eV of error in the energy is about another, and r²SCAN+rVV10 mostly binds too strongly, so the true rate is probably higher, and may lie outside the range. A reaction may come first.", "150 °C": {"r²SCAN+rVV10": -2, "range_over_the_functionals": [-5, 4]}, "300 °C": {"r²SCAN+rVV10": 3, "range_over_the_functionals": [1, 7]}}, "in_r²SCAN+rVV10": {"geometry": {"about": "A bond here is a distance within 0.4 Å of the sum of two covalent radii, or 0.3 Å with H.", "binding": "Its Si is bonded to 1 O of the surface; 1 of its H is bonded to 1 Zr of the surface; 1 of its Cl is bonded to 1 Zr of the surface.", "bonds_to_the_surface": {"adsorbate Si (which had bonds to 2 Cl and 2 H) to surface O (which had bonds to 2 Zr)": {"ang": [1.64], "bond_index_ICOBI": [0.76]}, "adsorbate H (which had bonds to 1 Si) to surface Zr (which had bonds to 6 O)": {"ang": [2.07], "bond_index_ICOBI": [0.29]}, "adsorbate Cl (which had bonds to 1 Si) to surface Zr (which had bonds to 6 O)": {"ang": [2.86], "bond_index_ICOBI": [0.28]}}, "height_of_its_lowest_Cl_over_the_outermost_O_ang": 1.36, "its_most_changed_bonds_free_and_adsorbed_ang": {"Si–H": [[1.473, 1.647], [1.473, 1.473]], "Si–Cl": [[2.04, 2.201], [2.04, 2.18]]}, "largest_move_in_the_slab_but_for_H_ang": {"O": 0.38}, "shortest_distance_to_its_periodic_images_ang": 8.53}, "parts_of_the_energy_eV": {"straining_the_slab": 1.28, "straining_the_adsorbate": 2.89, "joining_the_two_in_those_shapes": -5.7}, "rVV10's_term_within_the_whole_eV": -0.4, "bader_charges_e": {"net_on_the_adsorbate's_atoms": 0.11, "at_its_closest_bonds_before_and_after": {"adsorbate Si (which had bonds to 2 Cl and 2 H)": [2.91, 2.99], "surface O (which had bonds to 2 Zr)": [-1.21, -1.53], "adsorbate H (which had bonds to 1 Si)": [-0.68, -0.67], "adsorbate Cl (which had bonds to 1 Si)": [-0.78, -0.77]}}, "dipole_of_the_free_adsorbate_debye": 1.12, "shift_of_the_vacuum_level_on_adsorption_eV": 0.55, "vibrations": {"about": "Harmonic and unscaled. The slab is fixed but for atoms bonded to the adsorbate (unless 6.5 or more times as heavy as their partner), so some modes are partly the slab's. The zero-point change is with all of it fixed. The adsorbed list has only modes with over 12% of their kinetic energy on the adsorbate, so it may lack the Si–O stretching against the surface, in which mostly the slab's lighter atom moves. Modes against the surface are rough, and those under 100 cm⁻¹ aren't listed.", "free_per_cm": [2277, 2264, 956, 874, 713, 596, 584, 522, 186], "adsorbed_per_cm": [2240, 1558, 1356, 947, 880, 780, 632, 477, 383, 348, 316, 280, 224, 204, 167, 142, 115], "change_of_zero_point_energy_on_adsorption_eV": 0.04}, "other_relaxed_structures": [{"binding": "Its Si is bonded to 1 O of the surface; 1 of its H is bonded to 1 Zr of the surface; 1 of its Cl is bonded to 1 Zr of the surface.", "closest_bonds": ["adsorbate Si (which had bonds to 2 Cl and 2 H) to surface O (which had bonds to 2 Zr), 1.70 Å", "adsorbate H (which had bonds to 1 Si) to surface Zr (which had bonds to 6 O), 2.06 Å"], "energy_from_the_same_zero_eV": -1.35}], "structure": {"about": "In Å, from the slab's nearest atom, with z along the outward normal.", "cell_ang": [[11.97, 0.0, 0.0], [-4.981, 11.115, 0.0], [0.0, 0.0, 30.0]], "adsorbate": ["Si 0.06 0.85 1.41", "H -0.48 0.39 2.70", "H -1.44 1.37 1.00", "Cl 2.11 0.33 1.96", "Cl 0.65 2.96 1.31"], "nearest_atoms_of_the_slab": ["O 0.00 0.00 0.00", "Zr -1.84 0.88 -0.97", "O -2.93 2.76 -0.54", "O -0.55 2.43 -1.35", "Zr 1.45 3.04 -1.44", "O 2.77 -1.05 -0.64", "O 0.30 4.83 -1.22", "O -2.96 -1.06 -0.58", "O 3.40 2.63 -0.67", "Zr 3.95 0.58 -1.19", "Zr 0.96 -0.98 -1.63", "Zr -1.72 4.27 -1.27", "O -0.85 -0.12 -2.49", "O 1.88 1.02 -2.00", "O -3.61 0.92 -2.20"]}}, "orbital_levels_from_the_vacuum_eV": {"about": "A thin slab's edges differ from a thick crystal's, and may be those of either face. An empty level within 1.2 eV of the vacuum is left out.", "r²SCAN+rVV10": {"clean_slab_over_the_whole_zone": {"highest_filled": -6.85, "lowest_empty": -2.74}, "free_adsorbate": {"highest_filled": -8.08}, "with_the_adsorbate_on_the_mesh": {"highest_filled": -7.16, "lowest_empty": -3.25, "shares_of_those_on_the_adsorbate": [0.72, 0.01]}}, "HSE06": {"clean_slab_over_the_whole_zone": {"highest_filled": -7.54, "lowest_empty": -2.34}, "free_adsorbate": {"highest_filled": -8.72}, "with_the_adsorbate_on_the_mesh": {"highest_filled": -7.73, "lowest_empty": -2.87, "shares_of_those_on_the_adsorbate": [0.76, 0.01]}}}, "runs_below": "They are those on the slab with its adsorbate, and any that ran out of memory. The references' had like inputs, and are left out with their warnings. The first steps were stopped after six on purpose, which the DFT code can call a failure.", "run_times": ["search for poses with the learned potential PET-MAD-S 1.6.0 and D3 (113 atoms): 970 s on 16 vCPUs (AMD EPYC).", "r²SCAN+rVV10 first steps from several poses in the DFT code, 5 runs (113 atoms): 199 to 453 s each on 8 vCPUs (AMD EPYC).", "r²SCAN+rVV10 relaxation, 2 runs (113 atoms): 65 to 95 s each on 8 vCPUs (AMD EPYC).", "relaxations with a learned potential, and not DFT (113 atoms): 31 s on one shared H100.", "r²SCAN+rVV10 forces at displaced structures, for vibrations, in the DFT code (113 atoms): 1,914 s on 8 vCPUs (AMD EPYC).", "run in the DFT code that needed more memory, 2 runs: 188 to 234 s each on 8 vCPUs (AMD EPYC).", "r²SCAN+rVV10 single point, 2 runs (113 atoms): 167 to 174 s each on 16 vCPUs (AMD EPYC, Intel Xeon).", "r²SCAN+rVV10 single point (113 atoms): 275 s on 8 vCPUs (AMD EPYC).", "rev-vdW-DF2 and RPBE single points, 2 runs (113 atoms): 42 to 61 s each on 8 vCPUs (AMD EPYC).", "HSE06 single point, 2 runs (113 atoms): 18 to 20 s each on one H200.", "ωB97M-V single point, 2 runs (113 atoms): 33 to 34 s each on one H200."]}